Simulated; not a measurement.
{"fragment": "CH2CHCHCCHCH", "formula": "C6H6", "face": "Cu(111)", "about": "Part of a network of reactions for the thermal atomic layer deposition of Cu on itself. The slab was cut from the crystal at rev-vdW-DF2's lattice (a = 3.608 Å), and is 6.2 Å thick, with its lowest 50% of atoms held. In rev-vdW-DF2's tests of this slab with Cl, CO and an adatom, a finer k-mesh than the energies' moved an energy of adsorption by up to 0.02 eV (1.4%), a wider cell (where the site was the same) by 0.03 eV (2.2%), and more held layers by 0.04 eV (3.0%), where the percentages are of those energies' mean size.", "method": "Plane-wave PAW DFT. rev-vdW-DF2 made the structures and vibrations, from starts that learned potentials proposed, and r²SCAN+rVV10, optB88-vdW and RPBE are single points on those structures. optB88-vdW is close kin to rev-vdW-DF2, so their agreement shows little, and RPBE has no dispersion, so it binds large fragments too weakly. A star marks what is adsorbed. Each fragment is alone in its cell on a clean face, where a film that grows is crowded and rough. Energies are electronic, with no zero-point energy unless they say so. The slab is Cu64, with its lowest 32 atoms held, in a cell of 0.90 nm² by 22.5 Å, with a dipole correction. Its k-mesh is 2×2 shifted for structures and 4×4 shifted for energies, which are extrapolated from a Gaussian smearing of 0.2 eV. Each energy had a search for lower electronic states. rev-vdW-DF2's also tested for a magnet, and the other methods have spin only where it found one. Free molecules and solids were relaxed in rev-vdW-DF2 too, in cells and meshes of their own, and each method has one cutoff for them and the slab. Atoms count as bonded within 1.22 times the sum of their covalent radii plus 0.1 Å, and hollows of different stacking aren't told apart. Wavenumbers are with the slab held still, so by the reduced mass the stretch of a bond to one of its atoms is too low, by up to about half where that atom is much the lighter.", "search": "The learned potential PET-MAD relaxed 112 starts, which were made by docking it at random sites. It then tried 96 changes to the lowest. Another learned potential relaxed 144 more starts. DFT relaxed 4 of the proposed structures.", "known_errors": ["Against 9 binding energies of H, O and small molecules on Ru, Rh and Ir, derived from measurements, the mean absolute error was 0.33 eV (29% of the mean size) in rev-vdW-DF2, 0.49 (43%) in r²SCAN+rVV10, 0.33 (29%) in optB88-vdW and 0.29 (25%) in RPBE. In rev-vdW-DF2, all of them were too strong. RPBE's error is mostly that of NH₃ and two alkanes, which it binds too weakly or not at all. In rev-vdW-DF2, 7 differences between them of over 0.2 eV (0.61 on average) were 25% off, and 100% had the right sign. So rev-vdW-DF2 missed our pass mark (0.2 eV and 25%, with differences under 50% off and 85% right in sign). Trends between faces are barely tested. No measured case had a halogen, a precursor or a large ligand, or was on Mo or a compound.", "A random 75 early fragments were searched again, about three times as hard and from another seed. In rev-vdW-DF2 that found a state over 0.1 eV lower (3% of a mean formation energy) in 6 of them, by at most 0.8 eV. The larger ones among them had had about 50 to 65 starts on PET-MAD, where later ones have 112."], "first_starts_that_became_something_else_on_PET-MAD": {"cyclo[CCHCHCH2CHCH]*": 4, "cyclo[C(CHCHCH2)CHCH]*": 3, "CH2CHCHCCCH* + H*": 3, "cyclo[CCHCH(CH2)CHCH]*": 2, "others": 1}, "formation_energy_eV": {"reaction": "6 CH4(g) → CH2CHCHCCHCH* + 9 H2(g)", "rev-vdW-DF2": 7.59, "r²SCAN+rVV10": 7.9, "optB88-vdW": 7.61, "RPBE": 9.78, "range": "2.19 eV, 27% of their mean size (0.31 eV without RPBE)", "signs": "agree"}, "in_rev-vdW-DF2": {"bonded": "C to 3 Cu; C to 1 Cu (×4); C to 2 Cu", "bonds_to_the_slab_Å": {"C1–Cu(s)": [1.99, 2.17, 2.23], "C3–Cu(s)": [2.18], "C5–Cu(s)": [1.96, 2.29], "C6–Cu(s)": [2.22], "C8–Cu(s)": [2.28], "C10–Cu(s)": [2.14]}, "own_bonds_Å": {"C1–C3": 1.41, "C3–C5": 1.44, "C5–C6": 1.42, "C6–C8": 1.44, "C8–C10": 1.4}, "bader_charge_e": -0.88, "bader_charges_e": {"C1": -0.38, "C3": -0.08, "C5": -0.28, "C6": -0.1, "C8": -0.07, "C10": -0.15}, "work_function_eV": {"clean": 5.02, "with_it": 4.23}, "d_band_centre_of_the_bonded_atoms_when_clean_eV": -2.44, "largest_move_of_a_slab_atom_Å": 0.14, "wavenumbers_cm-1": "80 107 167 212 221 275 290 353 364 411 439 532 624 706 735 779 839 901 906 962 1000 1075 1168 1178 1221 1231 1352 1374 1393 1454 2907 2941 2961 3021 3030 3109", "poses_and_their_eV_above_it_on_the_structures_mesh": [["C to 3 Cu; C to 1 Cu (×4); C to 2 Cu", 0.0], ["C to 3 Cu; C to 1 Cu (×3); C to 2 Cu", 0.15], ["C to 3 Cu (×2); C to 1 Cu (×3)", 0.45]], "structure_Å": "C1 0.00 0.00 1.55; H2 0.83 0.42 2.15; C3 -1.26 0.30 2.09; H4 -1.31 0.97 2.98; C5 -2.50 -0.26 1.62; C6 -3.72 0.18 2.20; H7 -3.73 1.07 2.85; C8 -4.92 -0.62 2.25; H9 -5.84 -0.10 2.54; C10 -4.96 -2.02 2.15; H11 -4.03 -2.58 2.28; H12 -5.88 -2.53 2.43; Cu(s) -1.19 1.00 0.03; Cu(s) 0.13 -1.36 0.11; Cu(s) 1.34 0.89 0.01; Cu(s) -3.77 0.90 0.10; Cu(s) -2.46 -1.42 0.04; Cu(s) -5.10 -1.39 0.11"}, "run_times": ["a search for a fragment's poses with the learned potential PET-MAD (76 atoms): 701 s on 16 vCPUs (AMD EPYC).", "relaxations with a learned potential, and not DFT (76 atoms): 39 s on one shared H100.", "rev-vdW-DF2 relaxation of a slab, 5 runs (64 to 76 atoms): 33 to 179 s each on 16 vCPUs (AMD EPYC, Intel Xeon).", "rev-vdW-DF2 single point on a slab, with a search for lower electronic states, 3 runs (64 to 76 atoms): 61 to 902 s each on 16 vCPUs (AMD EPYC, Intel Xeon).", "r²SCAN+rVV10 single point on a slab, with a search for lower electronic states, 2 runs (64 to 76 atoms): 156 to 184 s each on 16 vCPUs (AMD EPYC).", "optB88-vdW single point on a slab, with a search for lower electronic states, 2 runs (64 to 76 atoms): 51 to 65 s each on 16 vCPUs (AMD EPYC).", "RPBE single point on a slab, with a search for lower electronic states, 2 runs (64 to 76 atoms): 42 to 75 s each on 16 vCPUs (AMD EPYC).", "rev-vdW-DF2 force constants of an adsorbate by finite differences in the DFT code, 2 runs (76 atoms): 533 to 677 s each on 16 vCPUs (AMD EPYC, Intel Xeon)."]}